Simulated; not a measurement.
{"formula": "Ca2AuSb", "space_group": "Fm-3m", "property": "effective masses", "method": {"name": "r²SCAN+rVV10 without spin–orbit coupling or phonons, as the bare bands' conductivity masses, averaged over each edge's carriers at 300 K", "program": "The DFT code and BoltzTraP2 26.3.1", "known_error": "Our tests don't cover masses that fail their checks, or that are from a gap under 0.1 eV."}, "notes": ["The remaining notes are on the crystal's structure and ground state.", "The ground state's two gaps alone don't show whether spin–orbit coupling has inverted the bands.", "Without spin–orbit coupling, a narrow gap in r²SCAN+rVV10 of a compound of Sb, Te, Hg or Tl can be too wide as well as too narrow.", "With spin–orbit coupling a gap in r²SCAN+rVV10 is usually too narrow, unless the bands are inverted, so it needn't be nearer the real one than the gap without."], "caution": "Some of these results are doubtful; see the notes after them.", "structure": {"cell": {"a": 7.446}, "sites": [["Ca", "8c", 0.25, 0.25, 0.25], ["Au", "4a", 0, 0, 0], ["Sb", "4b", 0.5, 0.5, 0.5]], "relaxed_in": "r²SCAN+rVV10", "starting_structure": "a calculated one from the Open Quantum Materials Database"}, "values": {"electron_mass_mₑ": null, "hole_mass_mₑ": null}, "ground_state": {"method": "r²SCAN+rVV10", "program": "dft", "energy_above_hull_meV_per_atom": 43, "magnetic_order": "none"}, "notes_on_the_results": {"notes": ["Carrier masses, by BoltzTraP2 on the DFT code's bands in r²SCAN+rVV10 without spin–orbit coupling, whose gap is 0.48 eV. They are averaged over the carriers in all of a band edge's valleys at 300 K, with one relaxation time. Below, k is in the reciprocal axes of the conventional cell. The figures in these notes are only a guide, and aren't given as values.", "Electrons, whose edge lies at a point near k = (0.46, 0.46, 0): 0.28 mₑ in all directions. Their band comes within 0.02 eV of that edge at L, where the gap counts as direct. Their density-of-states mass, with all bands and valleys, is 4.67 mₑ. At the edge's own wavevector, the next band lies 0.71 eV higher. Among the states within 0.1 eV of the edge, that vertical distance falls to zero.", "Holes, whose edge lies at L: 0.090 mₑ in all directions. Their density-of-states mass, with all bands and valleys, is 0.44 mₑ. At the edge's own wavevector, the next band lies 1.49 eV lower. Among the states within 0.1 eV of the edge, that vertical distance falls to about 1.39 eV.", "The interpolation failed our checks on a uniform k-mesh of 512 points, so these masses are from one of 4,096, with any finer points near the band edges.", "These masses aren't settled, since they fail our usual checks: an interpolated band edge lies 21 meV from the calculated one.", "The remaining notes are on the crystal's structure and ground state.", "Another structure of this formula, one from our own calculations in space group P2_1/m, lies 42 meV per atom below the crystal."]}, "run_times": {"this_property": ["r²SCAN+rVV10 single point with band energies, 17 runs (4 atoms, 6×6×6 k-mesh): from 5 s (bands at 1 k-point) to 19 s (bands at 320 k-points) on 4 vCPUs (AMD EPYC), summing to 3.0 min.", "r²SCAN+rVV10 single point with band energies, 9 runs (4 atoms, 6×6×6 k-mesh): from 8 s (bands at 546 k-points) to 16 s (bands at 2,085 k-points) on 16 vCPUs (AMD EPYC), summing to 1.8 min.", "BoltzTraP2, band interpolation and Boltzmann transport (4 atoms, 4 bands, 627 irreducible k-points): 20 s on 4 vCPUs (Intel Xeon).", "BoltzTraP2, band interpolation and Boltzmann transport, 2 runs (4 atoms, 4 bands): 2.2 min (1,714 irreducible k-points) and 19 min (4,864 irreducible k-points) on 32 vCPUs.", "Together these used 12 vCPU-hours."]}}